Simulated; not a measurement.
{"formula": "TiNi4Ir", "space_group": "C2/m", "property": "Bader charges", "method": {"name": "r²SCAN, with Bader's analysis of the density", "program": "our DFT code", "known_error": "In our tests on over 100 crystals, our DFT code's and VASP's mean charges of an element differed by 0.01 e in the median, and by about 0.3 e at most, in perchlorates, where our DFT code's match a calculation with all the electrons."}, "notes": ["Sites are numbered by element in the order of the structure's list, and are given only where an element's atoms differ by 0.05 e or more.", "A Bader charge is not an oxidation state: in a salt it's usually smaller, and in an alloy it also counts how the atoms share the space.", "Our own script averages the atoms' charges, and gives any maximum of the density on a bond between two like atoms of a non-metal or metalloid to those atoms.", "Electrons between the atoms, as in an electride, count as an atom's unless the density has a maximum there.", "The values leave out spin–orbit coupling."], "caution": "The crystal's structure or ground state is in some doubt; see the notes after the results.", "structure": {"cell": {"a": 4.424, "b": 7.673, "c": 4.397, "beta": 108.63}, "sites": [["Ti", "2a", 0, 0, 0], ["Ni", "4g", 0, 0.3327, 0], ["Ni", "4h", 0, 0.1723, 0.5], ["Ir", "2d", 0, 0.5, 0.5]], "relaxed_in": "r²SCAN", "starting_structure": "a calculated one from the Alexandria database"}, "values": {"mean_charges_e": {"Ti": 1.47, "Ni": -0.17, "Ir": -0.8}, "charges_of_unlike_sites_e": {"Ni1": -0.24, "Ni2": -0.1}, "mean_basin_volumes_Å3": {"Ti": 8.8, "Ni": 11.2, "Ir": 17.0}}, "ground_state": {"method": "r²SCAN", "program": "our DFT code", "energy_above_hull_meV_per_atom": 83, "magnetic_order": "ferromagnetic", "kind_of_order_is_decided_in_this_method": false}, "notes_on_the_results": {"notes": ["The remaining notes are on the crystal's structure and ground state.", "The magnetic order is undecided, since the lowest states are too close to rank with confidence. DFT often gives a metal weak moments that the real one lacks, so this one's may not be real.", "The moments vanish in a run with spin–orbit coupling, so the magnetic order that is given may exist only without it."]}, "run_times": {"this_property": ["Our DFT code, r²SCAN single point with Bader charges (6 atoms, 11×11×11 k-mesh, spin-polarised): 51 s on 16 vCPUs (AMD EPYC)."]}}